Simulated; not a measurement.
{"formula": "BaHI", "space_group": "P4/nmm", "property": "effective masses", "method": {"name": "r²SCAN+rVV10 without spin–orbit coupling or phonons, as the bare bands' conductivity masses, averaged over each edge's carriers at 300 K", "program": "The DFT code and BoltzTraP2 26.3.1", "known_error": "In our tests against HSE06 with spin–orbit coupling, r²SCAN's mean masses were 8% off for the electrons of 12 semiconductors and 13% off for the holes of nine, which were mostly too light."}, "notes": ["A carrier's mass is the harmonic mean over directions.", "The distance to the next band is the least at one k-point, among the states within 0.1 eV of the edge.", "Spin–orbit coupling on its heavy atoms can change the masses markedly.", "The remaining notes are on the crystal's structure and ground state.", "The gap in r²SCAN+rVV10 is typically 20 to 30% too narrow, by our tests."], "values": {"electron_mass_mₑ": 0.48, "electron_masses_by_direction_mₑ": {"in the ab plane": 0.4, "along c": 0.84}, "electron_density_of_states_mass_mₑ": 0.5, "effective_density_of_conduction_states_at_300_K_per_cm3": 8.9e+18, "conduction_bottom_at": "Z", "distance_to_the_next_conduction_band_eV": 1.11, "hole_mass_mₑ": 0.81, "hole_masses_by_direction_mₑ": {"in the ab plane": 1.1, "along c": 0.55}, "hole_density_of_states_mass_mₑ": 0.8, "effective_density_of_valence_states_at_300_K_per_cm3": 1.8e+19, "valence_top_at": "Z", "distance_to_the_next_valence_band_eV": 0.93}, "structure": {"origin_choice": 2, "cell": {"a": 4.713, "c": 7.689}, "sites": [["Ba", "2c", 0.25, 0.25, 0.1731], ["H", "2a", 0.75, 0.25, 0], ["I", "2c", 0.25, 0.25, 0.6591]], "relaxed_in": "r²SCAN+rVV10", "starting_structure": "a measured one from the Crystallography Open Database"}, "ground_state": {"method": "r²SCAN+rVV10", "program": "dft", "energy_above_hull_meV_per_atom": 0, "magnetic_order": "none"}, "run_times": {"this_property": ["r²SCAN+rVV10 single point with band energies, 4 runs (6 atoms, 75 k-points): from 5 s (bands at 40 k-points) to 7 s (bands at 49 k-points) on 4 vCPUs (AMD EPYC), summing to 24 s.", "r²SCAN+rVV10 single point with band energies, 2 runs (6 atoms, 75 k-points, bands at 320 k-points): 7 s each on 16 vCPUs (AMD EPYC).", "BoltzTraP2, band interpolation and Boltzmann transport (6 atoms, 2 bands, 302 irreducible k-points): 8 s on 4 vCPUs (Intel Xeon).", "Together these used 5.9 vCPU-minutes."]}}